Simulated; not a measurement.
{"formula": "Li2PaPuSe4", "space_group": "P2/m", "property": "band gap", "method": {"name": "HSE06, without phonons or spin–orbit coupling", "program": "dft"}, "notes": ["HSE06 exaggerates a metal's splitting of the spins, and can make a half-metal of one that really has no such gap, or no moments.", "The calculation keeps the crystal's symmetry, so it could miss a gap that needs orbitals or charges to order, or atoms to pair.", "The remaining notes are on the crystal's structure and ground state.", "Few compounds of Pa have been made, so a missing competing phase is likelier than usual.", "A partly filled 5f shell has several states in r²SCAN, and a calculation can end in one that is up to 0.1 eV per atom above the lowest, with another gap and another ranking of the magnetic orders.", "The ground state's moments on protactinium and plutonium are the spins alone, without the orbital moments that spin–orbit coupling brings. The real moments on protactinium and plutonium, and their order, may be quite different, or they may vanish.", "r²SCAN puts the filled 5f levels of protactinium and plutonium too high and the empty ones too low, which can close a gap, and then makes its magnetic order unreliable.", "r²SCAN can give a metal moments that are too large, or that the real one lacks, and can choose the wrong order."], "caution": "Some of these results are doubtful; see the notes after them.", "structure": {"cell": {"a": 6.993, "b": 4.102, "c": 7.138, "beta": 109.67}, "sites": [["Li", "1a", 0, 0, 0], ["Li", "1f", 0, 0.5, 0.5], ["Pa", "1e", 0.5, 0.5, 0], ["Pu", "1g", 0.5, 0, 0.5], ["Se", "2m", 0.2415, 0, 0.7525], ["Se", "2n", 0.2409, 0.5, 0.2405]], "relaxed_in": "r²SCAN", "starting_structure": "a calculated one from the Alexandria database"}, "values": {"band_gap_eV": 0.0, "gap_of_one_spin_eV": 2.68}, "ground_state": {"method": "r²SCAN", "program": "dft", "energy_above_hull_meV_per_atom": 26, "band_gap_eV": 0.0, "band_gap_with_spin_orbit_eV": 0.0, "magnetic_order": "ferromagnetic", "kind_of_order_is_decided_in_this_method": false}, "notes_on_the_results": {"notes": ["It is a half-metal in HSE06: the minority spin has a gap of 2.68 eV, with the Fermi level about 2.4 eV above the gap's lower edge.", "HSE06's state is the lower of two that were found with the d or f orbitals filled differently, by 15 meV per atom.", "In r²SCAN it is a half-metal too.", "The remaining notes are on the crystal's structure and ground state.", "The magnetic order is undecided, since the lowest states are too close to rank with confidence."], "on_the_method": {"known_error": "In our tests HSE06 and r²SCAN disagreed on which magnets are half-metals, as on Co₂MnSi and Co₂FeSi, and we have no test of one spin's gap against measurement."}}, "run_times": {"this_property": ["HSE06 single point with band energies, 2 runs (8 atoms, 80 k-points, bands at 7 k-points, spin-polarised): 7.2 to 38 min each on 16 vCPUs (Intel Xeon).", "PBEsol+U single point, 3 runs (8 atoms, 18 k-points, spin-polarised): 13 s to 1.7 min each on 4 vCPUs (Intel Xeon), summing to 3.5 min.", "PBEsol+U search for the lowest filling of the orbitals (8 atoms, 18 k-points, spin-polarised, light settings): 57 s on 4 vCPUs (Intel Xeon).", "Together these used 12 vCPU-hours."]}}